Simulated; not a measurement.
{"title": "First ligand exchange, on β-Si₃N₄(0001) with 6.0 NH₂ and 6.0 NH per nm²: SiH₂Cl₂ binds at N–H and loses Cl as HCl", "sort": "first ligand exchange", "process": "Steps of this sort occur in a precursor's half-cycle of atomic layer deposition. These molecules and this surface are one of many combinations that were calculated for comparison, and need not be a working process.", "equation": "N–H* + SiH₂Cl₂ → N–SiH₂Cl* + HCl", "notation": "A star marks what is bound to the surface.", "surface": "β-Si₃N₄(0001) with 6.0 NH₂ and 6.0 NH per nm²", "molecules": ["SiH₂Cl₂, dichlorosilane (DCS)", "HCl, hydrogen chloride"], "series": [{"series": "on several surfaces: SiH₂Cl₂ binds at X–H and loses Cl as HCl", "what_changes": "the surface", "here": "β-Si₃N₄(0001) with 6.0 NH₂ and 6.0 NH per nm²"}, {"series": "on β-Si₃N₄(0001) with 6.0 NH₂ and 6.0 NH per nm²: SiH₂L₂ binds at N–H and loses L as HL", "what_changes": "the ligand L", "here": "Cl"}, {"series": "on β-Si₃N₄(0001) with 6.0 NH₂ and 6.0 NH per nm²: a precursor of Si binds at N–H and loses Cl as HCl", "what_changes": "the rest of the precursor", "here": "SiH₂Cl₂"}, {"series": "on β-Si₃N₄(0001) with 6.0 NH₂ and 6.0 NH per nm²: SiH₂Cl₂ binds at N–H and loses L as HL", "what_changes": "which ligand L reacts", "here": "Cl"}, {"series": "on β-Si₃N₄(0001) with 6.0 NH₂ and 6.0 NH per nm²: SiH₂Cl₂ loses one Cl after another, the first as it arrives from the gas", "what_changes": "the number of ligands already lost", "here": 0}], "method": {"slab": "The slab was cut from the bulk crystal, with five atomic planes. Its lowest layers are held at the bulk's places, and their cut bonds are capped with H. Its top was annealed with the learned potential PET-MAD-S 1.6, and r²SCAN+rVV10 then chose among several forms. The cell has r²SCAN+rVV10's own lattice constants. The crystal's own narrow channels run straight through the slab, to its held back. For this record DFT relaxed all but the 60 held atoms of the slab's 159 (Si₄₅N₆₉H₄₅), in a periodic cell of 13.16 by 13.16 Å at 120° (1.50 nm²) that is 25 Å high.", "dft": "Plane-wave PAW DFT in our DFT code, with a cutoff of 510 eV (around which the plane waves fade out), the Γ point alone, Gaussian smearing of 0.01 eV and a dipole correction. Each gas is one molecule in a box, at the same cutoff. Structures were converged on r²SCAN+rVV10's own forces, to 0.03 eV/Å unless a doubt says otherwise, by our optimiser, in which a learned potential only chooses the next point. Each energy is then a single point with a search for lower electronic states, magnetic ones included. The values in HSE06-D3(BJ), rev-vdW-DF2, RPBE and ωB97M-V are such single points on r²SCAN+rVV10's structures, and not those methods' own minima or saddles. RPBE has no dispersion term, so can put a state that dispersion binds, as it does a large adsorbed molecule, far too high.", "search": "Paths were searched with the potential PET-MAD (PET-MAD-S 1.6, learned from r²SCAN without spin), with D3(BJ) added. From 16 choices of reacting atoms it relaxed 224 poses with the bonds half made, tried to climb from 37 of them to saddles, and drove the bonds from 20 other starts, and found 21 paths, repeats included. The choices were of these sorts: at an NH₂ bonded to one Si, with that group's own hydrogen; at an NH₂ bonded to one Si, with the proton brought to an NH bonded to two Si; at an NH₂ bonded to one Si, with the proton brought to an NH₂ bonded to one Si; at an NH bonded to two Si, with that group's own hydrogen; at an NH bonded to two Si, with the proton brought to an NH₂ bonded to one Si; at an NH bonded to two Si, with the proton brought to an NH bonded to two Si. A second learned potential made 165 further searches for saddles and relaxed 200 poses of the adsorbed gas. 8 of the lowest paths were then tried in DFT. The record gives one that runs downhill from the gas if there is one, and otherwise the lowest, preferring those without side reactions. Each saddle has a negative curvature in DFT, and was followed down on both sides. A lower path, or another reaction altogether, may exist. Any barrier between the gas and the path's start wasn't searched for in DFT.", "clusters": "A value “on a cluster” is the slab's in ωB97M-V, plus the named method's less ωB97M-V's on H13Cl2N3Si4, which is cut from each structure around the reacting atoms, with H on its 8 cut bonds. A gas is its own cluster. Those runs are our DFT code's, all-electron and scalar-relativistic, with the functionals in x2c-TZVPPall with added diffuse functions, and with no counterpoise correction. CCSD(T) is on restricted Hartree–Fock orbitals, with a frozen core and frozen natural orbitals, in x2c-TZVPPall, and MP2 adds the step to x2c-QZVPPall with diffuse functions, without extrapolating. Whatever the cluster leaves out, such as most of a molecule's binding by dispersion, stays the hybrid's. As a test of the cut, the change from r²SCAN+rVV10 to ωB97M-V in the barrier differs by 0.01 eV between cluster and slab, or 2% of that value.", "zero_point_terms": "They are harmonic, from the vibrations of 13 atoms at and around the reacting bonds, with all the others held. Each is for r²SCAN+rVV10's own states, and needn't suit a method whose value is between others.", "warnings": "The optimiser's points go through the program's interface for dynamics, which can warn of a trajectory's energy whenever the search jumps to an unrelated structure. A real change of electronic state at a given structure shows against its single point, and is then listed as a doubt."}, "known_errors": ["This sort of step missed our check against measurements. Against 4 measured apparent activation energies, of silanes with silica's OH and of water with Al–CH₃, with zero-point terms added, r²SCAN+rVV10 was off by 0.27 eV on average (31% of their mean size), and too low in 2. On the same structures the error was 0.26 eV (30%) in HSE06-D3(BJ), 0.28 eV (33%) in rev-vdW-DF2, 0.48 eV (56%) in RPBE. Of 5 differences over 0.3 eV between those cases, r²SCAN+rVV10 had the right sign in 3, and was off by 0.45 eV (55%) on average. One reference was measured in supercritical CO₂, and one is our slope through two measured rates. No barrier of a metal precursor, or on a nitride, was checked. As a rough test of energies, one molecule's ligand exchanges in r²SCAN+rVV10 released this share of a whole cycle's measured heat, which includes the film's condensation: 72% for Al₂O₃.", "In 97 random steps of this kind, searched with one potential, a second search with twice the tries found a path more than 0.1 eV lower, or one with no barrier, in 16, where barriers averaged 0.9 eV. Three slower ones hadn't ended, and neither search can find a mechanism that wasn't among its routes.", "On our structures, mostly of non-metals, VASP's single points repeated 133 of r²SCAN+rVV10's barriers to 0.008 eV on average (1% of their mean size), and 159 reaction energies to 0.012 eV (1%). A finer k-mesh moved such values by under 0.01 eV on average (under 1%), and by 0.17 eV at most.", "Energies are electronic ones, extrapolated to no smearing, with no zero-point, thermal or entropy terms and no spin–orbit coupling. They hold for this slab and coverage, and the slab's size wasn't varied for this case."], "doubts": ["Some of these results are doubtful; see the notes after them."], "reacting_bonds": {"site_and_mechanism": "at an NH₂ bonded to one Si, with the proton brought to an NH bonded to two Si (as the search began, since a pair that it drew together doesn't meet on the path)", "bonds_to_form": ["Si160–N134"], "bonds_to_break": ["N134–H137", "Si160–Cl163"], "pairs_that_the_search_drew_together": ["H137–Cl163", "H137–N104"]}, "outcome": "Three saddles were found on the path. The path's largest rise is from the path's end to the products apart.", "values": [{"quantity": "barrier", "definition": "The energy of saddle 2 less that of intermediate 2. It's the path's largest rise from a minimum to a later saddle. In RPBE, another of the path's saddles or minima gives a larger value, which is the one given.", "eV": {"r²SCAN+rVV10": 0.35, "CCSD(T) on a cluster": 0.37, "HSE06-D3(BJ)": 0.36, "rev-vdW-DF2": 0.32, "RPBE": 0.64, "ωB97M-V": 0.39}, "agreement": "The slab's 4 methods with dispersion span 0.07 eV, or 20% of r²SCAN+rVV10's value.", "zero_point_term_to_add_eV": {"r²SCAN+rVV10": -0.05}}, {"quantity": "saddle's energy from the gas", "definition": "The energy of saddle 2 less that of the reactants apart. It's negative where the saddle lies below the gas's level. In HSE06-D3(BJ), another of the path's saddles or minima gives a larger value, which is the one given.", "eV": {"r²SCAN+rVV10": -0.2, "CCSD(T) on a cluster": -0.12, "HSE06-D3(BJ)": -0.33, "rev-vdW-DF2": -0.14, "RPBE": 0.86, "ωB97M-V": -0.15}, "agreement": "The slab's 4 methods with dispersion agree on the sign, and span 0.19 eV, or 95% of r²SCAN+rVV10's value. RPBE, without dispersion, has the opposite sign to r²SCAN+rVV10.", "zero_point_term_to_add_eV": {"r²SCAN+rVV10": 0.03}}, {"quantity": "reverse barrier", "definition": "The energy of saddle 2 less that of the path's end. It's the largest such rise on the way back from the path's end. In HSE06-D3(BJ), another of the path's saddles or minima gives a larger value, which is the one given.", "eV": {"r²SCAN+rVV10": 0.46, "CCSD(T) on a cluster": 0.48, "HSE06-D3(BJ)": 0.45, "rev-vdW-DF2": 0.38, "RPBE": 0.38, "ωB97M-V": 0.48}, "agreement": "The slab's 4 methods with dispersion span 0.10 eV, or 22% of r²SCAN+rVV10's value.", "zero_point_term_to_add_eV": {"r²SCAN+rVV10": -0.03}}, {"quantity": "largest rise", "definition": "Each method's own largest rise from one state to a later one, between the reactants and the products, among the states that it calculated. In r²SCAN+rVV10 it's from the path's end to the products apart.", "eV": {"CCSD(T) on a cluster": 0.56, "rev-vdW-DF2": 0.59, "RPBE": 0.86, "ωB97M-V": 0.63}, "zero_point_term_to_add_eV": {"r²SCAN+rVV10": -0.18}}, {"quantity": "adsorption energy", "definition": "The energy of intermediate 2 less that of the reactants apart. It's negative where the gas binds. In that state N134–Si160 formed already, though none of the step's bonds has parted. Only places near the reacting sites were searched.", "eV": {"r²SCAN+rVV10": -0.55, "CCSD(T) on a cluster": -0.49, "rev-vdW-DF2": -0.46, "RPBE": 0.47, "ωB97M-V": -0.54}, "zero_point_term_to_add_eV": {"r²SCAN+rVV10": 0.07}}, {"quantity": "reaction energy", "definition": "The energy of the products apart less that of the reactants apart. It's negative where the step releases energy. The surface after was relaxed from this path's end, and may not be in its lowest form.", "eV": {"r²SCAN+rVV10": 0.06, "CCSD(T) on a cluster": -0.04, "HSE06-D3(BJ)": -0.06, "rev-vdW-DF2": 0.07, "RPBE": 0.42, "ωB97M-V": 0.01}, "agreement": "The slab's 4 methods with dispersion disagree on the sign, and span 0.13 eV. RPBE, without dispersion, has the same sign as r²SCAN+rVV10. CCSD(T) on a cluster has the opposite sign to r²SCAN+rVV10.", "zero_point_term_to_add_eV": {"r²SCAN+rVV10": -0.12}}, {"quantity": "reaction energy to the lowest product found", "definition": "The same equation's energy, to the lowest product of a separate search over sites and conformers, which a learned potential proposed and DFT relaxed. No path to that product was calculated. This case's series take this value. Its route or site, before it relaxed: at an NH₂ bonded to one Si, with the proton brought to an NH bonded to two Si. In it N97 is bonded to H130, Si86 and Si70; N134 is bonded to H140, Si160 and Si86; Si160 is bonded to H162, H161, N134 and Cl164.", "eV": {"r²SCAN+rVV10": -0.03, "HSE06-D3(BJ)": -0.16, "rev-vdW-DF2": -0.04, "RPBE": 0.36, "ωB97M-V": -0.08}, "agreement": "The slab's 4 methods with dispersion agree on the sign, and span 0.13 eV."}, {"quantity": "reaction energy before anything leaves", "definition": "The energy of the path's end less that of the reactants apart. At the path's end the acid is a salt, with its proton on N104, 3.3 Å from the halide.", "eV": {"r²SCAN+rVV10": -0.66, "CCSD(T) on a cluster": -0.6, "HSE06-D3(BJ)": -0.78, "rev-vdW-DF2": -0.53, "RPBE": 0.48, "ωB97M-V": -0.63}, "agreement": "The slab's 4 methods with dispersion agree on the sign, and span 0.25 eV, or 38% of r²SCAN+rVV10's value. RPBE, without dispersion, has the opposite sign to r²SCAN+rVV10.", "zero_point_term_to_add_eV": {"r²SCAN+rVV10": 0.05}}, {"quantity": "desorption energy of what leaves", "definition": "The energy of the products apart less that of the path's end. It includes the surface's relaxation afterwards, and no barrier to it was searched for. At the path's end the acid is a salt, with its proton on N104, 3.3 Å from the halide.", "eV": {"CCSD(T) on a cluster": 0.56, "rev-vdW-DF2": 0.59, "RPBE": -0.05, "ωB97M-V": 0.63}, "zero_point_term_to_add_eV": {"r²SCAN+rVV10": -0.18}}], "rate_constants": {"about": "log₁₀ of rates in s⁻¹ over one saddle at one site, by harmonic transition-state theory. Each takes its method's energies, and r²SCAN+rVV10's quantum vibrations of the atoms that the zero-point terms cover, with those under 50 cm⁻¹ raised to that. The spread is that of the methods with dispersion. It isn't the whole error, since tunnelling, other paths, anharmonic motion and the other atoms' entropy are left out. None is given where a barrier is too low for the theory, or from a molecule that the method binds by under 3kT. They haven't been checked against measurements, and aren't rates of growth or etching.", "tables": [{"of": "From the gas over saddle 2. It's for a free site and an ideal gas at 1 Torr, and holds while adsorbed molecules mostly desorb again. None is given where they would mostly fill the site. The products lie above this saddle, so the whole step can be far slower.", "rates": [{"celsius": 100, "log10_per_second": {"r²SCAN+rVV10": 2.0, "CCSD(T) on a cluster": 1.0, "HSE06-D3(BJ)": 4.1, "rev-vdW-DF2": 1.3, "RPBE": -12.2, "ωB97M-V": 1.3}, "spread_in_decades": 3.1}, {"celsius": 200, "log10_per_second": {"r²SCAN+rVV10": 1.5, "CCSD(T) on a cluster": 0.7, "HSE06-D3(BJ)": 3.2, "rev-vdW-DF2": 1.0, "RPBE": -9.7, "ωB97M-V": 1.0}, "spread_in_decades": 2.5}, {"celsius": 300, "log10_per_second": {"r²SCAN+rVV10": 1.3, "CCSD(T) on a cluster": 0.6, "HSE06-D3(BJ)": 2.7, "rev-vdW-DF2": 0.8, "RPBE": -8.0, "ωB97M-V": 0.8}, "spread_in_decades": 2.1}, {"celsius": 400, "log10_per_second": {"r²SCAN+rVV10": 1.1, "CCSD(T) on a cluster": 0.5, "HSE06-D3(BJ)": 2.3, "rev-vdW-DF2": 0.7, "RPBE": -6.8, "ωB97M-V": 0.7}, "spread_in_decades": 1.8}]}, {"of": "From intermediate 2 over saddle 2. The molecule can desorb instead, so this doesn't rank gases by how readily they react. In RPBE another saddle or minimum gives a larger rise, so there the step is probably slower. The products lie above this saddle, so the whole step can be far slower.", "rates": [{"celsius": 100, "log10_per_second": {"r²SCAN+rVV10": 8.2, "CCSD(T) on a cluster": 8.1, "HSE06-D3(BJ)": 8.1, "rev-vdW-DF2": 8.7, "RPBE": null, "ωB97M-V": 7.7}, "spread_in_decades": 1.0}, {"celsius": 200, "log10_per_second": {"r²SCAN+rVV10": 9.1, "CCSD(T) on a cluster": 9.0, "HSE06-D3(BJ)": 9.0, "rev-vdW-DF2": 9.5, "RPBE": null, "ωB97M-V": 8.7}, "spread_in_decades": 0.8}, {"celsius": 300, "log10_per_second": {"r²SCAN+rVV10": 9.7, "CCSD(T) on a cluster": 9.6, "HSE06-D3(BJ)": 9.6, "rev-vdW-DF2": 10.0, "RPBE": null, "ωB97M-V": 9.4}, "spread_in_decades": 0.6}, {"celsius": 400, "log10_per_second": {"r²SCAN+rVV10": 10.1, "CCSD(T) on a cluster": 10.0, "HSE06-D3(BJ)": 10.0, "rev-vdW-DF2": 10.4, "RPBE": null, "ωB97M-V": 9.8}, "spread_in_decades": 0.6}]}, {"of": "Backwards from the path's end over saddle 2. The molecule can desorb instead, so this doesn't rank gases by how readily they react.", "rates": [{"celsius": 100, "log10_per_second": {"r²SCAN+rVV10": 6.4, "CCSD(T) on a cluster": 6.1, "HSE06-D3(BJ)": 6.8, "rev-vdW-DF2": 7.4, "RPBE": null, "ωB97M-V": 6.1}, "spread_in_decades": 1.3}, {"celsius": 200, "log10_per_second": {"r²SCAN+rVV10": 7.6, "CCSD(T) on a cluster": 7.4, "HSE06-D3(BJ)": 8.0, "rev-vdW-DF2": 8.5, "RPBE": null, "ωB97M-V": 7.4}, "spread_in_decades": 1.1}, {"celsius": 300, "log10_per_second": {"r²SCAN+rVV10": 8.4, "CCSD(T) on a cluster": 8.2, "HSE06-D3(BJ)": 8.7, "rev-vdW-DF2": 9.1, "RPBE": null, "ωB97M-V": 8.3}, "spread_in_decades": 0.9}, {"celsius": 400, "log10_per_second": {"r²SCAN+rVV10": 9.0, "CCSD(T) on a cluster": 8.8, "HSE06-D3(BJ)": 9.3, "rev-vdW-DF2": 9.6, "RPBE": null, "ωB97M-V": 8.9}, "spread_in_decades": 0.8}]}]}, "notes": ["Where two minima follow each other on the path, the saddle between them wasn't located. They can differ in conformation or in bonding."], "states": {"about": "All of these are r²SCAN+rVV10's, unless a key names another method. An atom's number is its place in the cell, and a bonded neighbour is any atom within about 1.3 times the sum of the covalent radii, which at a saddle can be a mere contact. Energies count from the surface before the step, with any arriving gas far away. An imaginary wavenumber is from DFT's curvature along a direction that the optimiser's model gave, so its size is a lower limit. Stiff vibrations are the harmonic ones above 1300 cm⁻¹, of the atoms around the reacting bonds alone. A slab's gap and edges are those of the whole thin slab at its k-points, surface states and underside included, so they aren't the material's own. Where a molecule has no bound empty level, its LUMO is a state of its box. The dipole is the whole cell's, and is positive where its positive end is on top.", "in_order": [{"state": "the surface before the step", "is": "a minimum", "lengths_Å": {"N134–H137": 1.01, "H137–N104": 3.8}, "stiff_vibrations_per_cm": [1537, 3419, 3521, 3624], "bonded_neighbours_Å": {"N104": "H128 1.02, Si68 1.71, Si91 1.71", "N134": "H140 1.01, H137 1.01, Si86 1.73", "H137": "N134 1.01"}, "bader_charges_e": {"N104": -2.03, "N134": -1.57, "H137": 0.36}, "gap_eV": {"r²SCAN+rVV10": 3.73, "HSE06-D3(BJ)": 4.21}, "band_edges_from_the_vacuum_eV": {"r²SCAN+rVV10": {"highest_filled": -4.25, "lowest_empty": -0.52}, "HSE06-D3(BJ)": {"highest_filled": -4.84, "lowest_empty": -0.63}}, "dipole_e_Å": 0.76}, {"state": "the arriving gas", "is": "a molecule of SiH₂Cl₂", "lengths_Å": {"Si160–Cl163": 2.04}, "stiff_vibrations_per_cm": [2266, 2280], "bonded_neighbours_Å": {"Si160": "H162 1.47, H161 1.47, Cl163 2.04, Cl164 2.04", "Cl163": "Si160 2.04"}, "bader_charges_e": {"Si160": 2.91, "Cl163": -0.78}, "homo_lumo_gap_eV": {"r²SCAN+rVV10": 7.38, "HSE06-D3(BJ)": 8.02}}, {"state": "the path's start", "is": "a minimum", "energy_eV": -0.3, "lengths_Å": {"Si160–N134": 3.27, "N134–H137": 1.01, "Si160–Cl163": 2.06, "H137–Cl163": 4.02, "H137–N104": 2.2}, "stiff_vibrations_per_cm": [1557, 2253, 2319, 3401, 3531, 3640], "bonded_neighbours_Å": {"N104": "H128 1.02, Si68 1.71, Si91 1.71", "N134": "H140 1.01, H137 1.01, Si86 1.72", "H137": "N134 1.01", "Si160": "H161 1.47, H162 1.48, Cl164 2.04, Cl163 2.06", "Cl163": "Si160 2.06"}, "bader_charges_e": {"N104": -2.03, "N134": -1.58, "H137": 0.41, "Si160": 2.9, "Cl163": -0.79, "sum over the atoms from the gas": -0.02}, "gap_eV": {"r²SCAN+rVV10": 3.79, "HSE06-D3(BJ)": 4.34}, "dipole_e_Å": 0.53}, {"state": "saddle 1", "is": "a saddle", "energy_eV": -0.23, "lengths_Å": {"Si160–N134": 2.56, "N134–H137": 1.02, "Si160–Cl163": 2.08, "H137–Cl163": 3.77, "H137–N104": 2.13}, "angles_deg": {"H137–N134–Si160": 105, "Cl163–Si160–N134": 81}, "imaginary_wavenumber_per_cm": 60, "stiff_vibrations_per_cm": [1599, 2194, 2288, 3398, 3432, 3549], "bonded_neighbours_Å": {"N104": "H128 1.02, Si68 1.71, Si91 1.71", "N134": "H140 1.01, H137 1.02, Si86 1.75", "H137": "N134 1.02", "Si160": "H161 1.47, H162 1.48, Cl164 2.07, Cl163 2.08", "Cl163": "Si160 2.08"}, "bader_charges_e": {"N104": -2.02, "N134": -1.55, "H137": 0.41, "Si160": 2.89, "Cl163": -0.79}, "gap_eV": {"r²SCAN+rVV10": 4.02, "HSE06-D3(BJ)": 4.56}, "dipole_e_Å": 0.18}, {"state": "intermediate 1", "is": "a minimum", "energy_eV": -0.32, "lengths_Å": {"Si160–N134": 2.03, "N134–H137": 1.03, "Si160–Cl163": 2.17, "H137–Cl163": 3.61, "H137–N104": 2.07}}, {"state": "intermediate 2", "is": "a minimum", "energy_eV": -0.55, "lengths_Å": {"Si160–N134": 1.84, "N134–H137": 1.05, "Si160–Cl163": 2.31, "H137–Cl163": 3.79, "H137–N104": 1.83}, "stiff_vibrations_per_cm": [1568, 2238, 2289, 2996, 3300, 3345], "bonded_neighbours_Å": {"N104": "H128 1.03, Si68 1.72, Si91 1.73", "N134": "H140 1.03, H137 1.05, Si86 1.84, Si160 1.84", "H137": "N134 1.05", "Si160": "H162 1.47, H161 1.47, N134 1.84, Cl164 2.21, Cl163 2.31", "Cl163": "Si160 2.31"}, "bader_charges_e": {"N104": -2.02, "N134": -1.75, "H137": 0.48, "Si160": 2.91, "Cl163": -0.8}, "gap_eV": {"r²SCAN+rVV10": 4.33, "HSE06-D3(BJ)": 4.92}, "dipole_e_Å": -0.21}, {"state": "saddle 2", "is": "a saddle", "energy_eV": -0.2, "lengths_Å": {"Si160–N134": 1.81, "N134–H137": 1.06, "Si160–Cl163": 3.2, "H137–Cl163": 3.72, "H137–N104": 1.78}, "angles_deg": {"H137–N134–Si160": 113, "Cl163–Si160–N134": 68}, "imaginary_wavenumber_per_cm": 87, "stiff_vibrations_per_cm": [1530, 2281, 2374, 2768, 2821, 3263], "bonded_neighbours_Å": {"N104": "H128 1.03, Si68 1.73, Si91 1.74", "N134": "H140 1.06, H137 1.06, Si160 1.81, Si86 1.86", "H137": "N134 1.06", "Si160": "H162 1.46, H161 1.47, N134 1.81, Cl164 2.06", "Cl163": "none"}, "bader_charges_e": {"N104": -2.01, "N134": -1.84, "H137": 0.49, "Si160": 2.93, "Cl163": -0.78}, "gap_eV": {"r²SCAN+rVV10": 4.24, "HSE06-D3(BJ)": 4.84}, "dipole_e_Å": -0.1}, {"state": "intermediate 3", "is": "a minimum", "energy_eV": -0.35, "lengths_Å": {"Si160–N134": 1.8, "N134–H137": 1.06, "Si160–Cl163": 3.06, "H137–Cl163": 3.63, "H137–N104": 1.8}}, {"state": "intermediate 4", "is": "a minimum", "energy_eV": -0.5, "lengths_Å": {"Si160–N134": 1.79, "N134–H137": 1.04, "Si160–Cl163": 3.49, "H137–Cl163": 3.18, "H137–N104": 1.96}}, {"state": "saddle 3", "is": "a saddle", "energy_eV": -0.37, "lengths_Å": {"Si160–N134": 1.76, "N134–H137": 1.26, "Si160–Cl163": 3.47, "H137–Cl163": 3.14, "H137–N104": 1.36}, "angles_deg": {"H137–N134–Si160": 123, "Cl163–Si160–N134": 59}, "imaginary_wavenumber_per_cm": 998, "stiff_vibrations_per_cm": [1515, 1652, 2257, 2278, 2880, 3328], "bonded_neighbours_Å": {"N104": "H128 1.03, Si68 1.77, Si91 1.78", "N134": "H140 1.05, H137 1.26, Si160 1.76, Si86 1.79", "H137": "N134 1.26", "Si160": "H162 1.47, H161 1.48, N134 1.76, Cl164 2.05", "Cl163": "none"}, "bader_charges_e": {"N104": -1.9, "N134": -1.95, "H137": 0.51, "Si160": 2.96, "Cl163": -0.78}, "gap_eV": {"r²SCAN+rVV10": 4.42, "HSE06-D3(BJ)": 5.07}, "dipole_e_Å": -0.18}, {"state": "the path's end", "is": "a minimum", "energy_eV": -0.66, "lengths_Å": {"Si160–N134": 1.71, "N134–H137": 1.85, "Si160–Cl163": 3.61, "H137–Cl163": 3.32, "H137–N104": 1.05}, "stiff_vibrations_per_cm": [1581, 2236, 2256, 2968, 3066, 3243], "bonded_neighbours_Å": {"N104": "H128 1.03, H137 1.05, Si68 1.82, Si91 1.84", "N134": "H140 1.04, Si160 1.71, Si86 1.73", "H137": "N104 1.05", "Si160": "H162 1.48, H161 1.48, N134 1.71, Cl164 2.07", "Cl163": "none"}, "bader_charges_e": {"N104": -1.77, "N134": -2.05, "H137": 0.47, "Si160": 2.96, "Cl163": -0.78}, "gap_eV": {"r²SCAN+rVV10": 4.6, "HSE06-D3(BJ)": 5.07}, "dipole_e_Å": -0.36}, {"state": "the surface after the step", "is": "a minimum", "lengths_Å": {"Si160–N134": 1.69}, "stiff_vibrations_per_cm": [2183, 2201, 3351, 3368], "bonded_neighbours_Å": {"N104": "H128 1.02, Si68 1.71, Si91 1.72", "N134": "H140 1.02, Si160 1.69, Si86 1.73", "Si160": "H161 1.49, H162 1.49, N134 1.69, Cl164 2.07"}, "bader_charges_e": {"N104": -2.02, "N134": -2.06, "Si160": 2.98}, "gap_eV": {"r²SCAN+rVV10": 4.02, "HSE06-D3(BJ)": 4.52}, "band_edges_from_the_vacuum_eV": {"r²SCAN+rVV10": {"highest_filled": -4.78, "lowest_empty": -0.76}, "HSE06-D3(BJ)": {"highest_filled": -5.37, "lowest_empty": -0.85}}, "dipole_e_Å": 0.32}, {"state": "the leaving gas", "is": "a molecule of HCl", "lengths_Å": {"H137–Cl163": 1.28}, "stiff_vibrations_per_cm": [2970], "bonded_neighbours_Å": {"H137": "Cl163 1.28", "Cl163": "H137 1.28"}, "bader_charges_e": {"H137": 0.29, "Cl163": -0.29}, "homo_lumo_gap_eV": {"r²SCAN+rVV10": 7.77, "HSE06-D3(BJ)": 8.29}}]}, "structures": {"about": "Positions in Å of the reacting groups and the atoms that hold them, with the vacuum along +z. The slab is periodic in its plane, so two bonded atoms may be printed a cell apart. The minima and saddles are r²SCAN+rVV10's.", "the path's start": "Si68 2.66 7.40 11.56; Si86 1.53 9.81 13.03; Si91 1.14 5.16 13.02; N104 2.18 6.52 12.94; H128 2.95 6.45 13.61; N134 1.91 9.01 14.50; H137 1.83 8.00 14.53; H140 2.66 9.33 15.08; Si160 0.35 9.85 17.25; H161 -0.33 10.25 16.02; H162 -0.39 10.26 18.46; Cl163 2.17 10.81 17.38; Cl164 0.57 7.82 17.36", "saddle 1": "Si68 2.67 7.40 11.56; Si86 1.53 9.82 13.02; Si91 1.14 5.15 13.02; N104 2.18 6.51 12.94; H128 2.94 6.44 13.61; N134 1.87 8.94 14.49; H137 1.58 7.97 14.37; H140 2.85 8.90 14.74; Si160 0.95 9.60 16.79; H161 0.04 10.24 15.84; H162 0.45 9.98 18.13; Cl163 2.86 10.40 16.95; Cl164 0.81 7.54 16.95", "saddle 2": "Si68 2.68 7.39 11.56; Si86 1.53 9.86 12.99; Si91 1.14 5.15 13.02; N104 2.19 6.54 12.98; H128 3.02 6.34 13.56; N134 1.94 8.86 14.49; H137 1.90 7.86 14.14; H140 2.94 9.06 14.78; Si160 1.17 9.08 16.11; H161 0.46 10.37 16.09; H162 2.11 8.88 17.20; Cl163 4.26 9.90 16.17; Cl164 -0.23 7.59 16.41", "saddle 3": "Si68 2.69 7.41 11.53; Si86 1.52 9.84 12.96; Si91 1.13 5.15 13.03; N104 2.16 6.60 13.01; H128 3.00 6.45 13.58; N134 1.88 8.77 14.34; H137 1.76 7.64 13.79; H140 2.90 8.61 14.55; Si160 1.25 9.12 15.94; H161 0.06 9.98 15.80; H162 2.29 9.79 16.74; Cl163 4.36 7.63 15.56; Cl164 0.64 7.43 16.91", "the path's end": "Si68 2.70 7.44 11.50; Si86 1.51 9.85 13.03; Si91 1.11 5.07 13.02; N104 2.17 6.57 13.01; H128 3.01 6.46 13.61; N134 1.84 8.92 14.45; H137 1.66 7.30 13.57; H140 2.81 8.59 14.61; Si160 1.19 9.20 16.01; H161 0.03 10.11 15.89; H162 2.19 9.74 16.94; Cl163 4.36 7.56 15.47; Cl164 0.44 7.49 16.89"}, "notes_on_the_results": {"doubts": ["At saddle 2 none of the step's own bonds is clearly forming or breaking: each is either well beyond a bond's length or little changed by the unstable mode, in which H161 moves most. So it's either a very loose saddle or that of another motion on the way, such as a group's turning. Values that rest on it are this path's, and a better path may lie lower."]}, "run_times": ["search for the step's paths with the learned potential PET-MAD and D3(BJ) (164 atoms): 11,592 s on 16 vCPUs (AMD EPYC).", "first guesses at the step's saddles with the learned potential PET-MAD and D3(BJ) (164 atoms): 681 s on 16 vCPUs (AMD EPYC).", "searches for saddles and their ends with a learned potential, and not DFT, 3 runs (164 atoms): 27 to 544 s each on one shared H100.", "turning groups about their bonds, with no energies: 5 s on 4 vCPUs (AMD EPYC).", "relaxations with a learned potential, and not DFT, 2 runs (162 to 164 atoms): 29 to 44 s each on one shared H100.", "checks of the proposed structures with the learned potential PET-MAD and D3(BJ), 2 runs (164 atoms): 33 to 385 s each on 8 vCPUs (AMD EPYC).", "r²SCAN+rVV10 relaxation in our DFT code, with the learned potential PET-MAD choosing the steps, 10 runs (159 to 164 atoms): 33 to 132 s each on 16 vCPUs (AMD EPYC, Intel Xeon).", "r²SCAN+rVV10 single point in our DFT code, with a search for lower electronic states, 19 runs (159 to 164 atoms): 46 to 122 s each on 16 vCPUs (AMD EPYC, Intel Xeon).", "r²SCAN+rVV10 relaxation of a molecule in our DFT code, with the learned potential PET-MAD choosing the steps, 2 runs (2 to 5 atoms): 16 to 21 s each on 8 vCPUs (AMD EPYC).", "r²SCAN+rVV10 single point of a molecule in our DFT code, with a search for lower electronic states, 2 runs (2 to 5 atoms): 19 to 22 s each on 8 vCPUs (AMD EPYC).", "r²SCAN+rVV10 search for saddles and their ends in our DFT code, with the learned potential PET-MAD choosing the steps (164 atoms): 3,288 s on 16 vCPUs (AMD EPYC).", "search for the lowest product with the learned potential PET-MAD and D3(BJ) (164 atoms): 816 s on 16 vCPUs (AMD EPYC).", "rev-vdW-DF2 single point in our DFT code, with a search for lower electronic states, 2 runs (159 to 162 atoms): 33 to 39 s each on 16 vCPUs (AMD EPYC).", "RPBE single point in our DFT code, with a search for lower electronic states, 2 runs (159 to 162 atoms): 31 to 32 s each on 16 vCPUs (AMD EPYC, Intel Xeon).", "HSE06-D3(BJ) single point in our DFT code, with a search for lower electronic states (162 atoms): 14 s on one H100.", "ωB97M-V single point in our DFT code, with a search for lower electronic states (162 atoms): 26 s on one H100.", "rev-vdW-DF2 single point of a molecule in our DFT code, with a search for lower electronic states, 2 runs (2 to 5 atoms): 14 to 16 s each on 8 vCPUs (AMD EPYC).", "RPBE single point of a molecule in our DFT code, with a search for lower electronic states, 2 runs (2 to 5 atoms): 9 s each on 8 vCPUs (AMD EPYC).", "HSE06-D3(BJ) single point of a molecule in our DFT code, with a search for lower electronic states, 2 runs (2 to 5 atoms): 16 to 25 s each on 8 vCPUs (AMD EPYC).", "ωB97M-V single point of a molecule in our DFT code, with a search for lower electronic states, 2 runs (2 to 5 atoms): 39 to 66 s each on 8 vCPUs (AMD EPYC).", "HSE06-D3(BJ) single point in our DFT code, with a search for lower electronic states (159 atoms): 13 s on one H200.", "ωB97M-V single point in our DFT code, with a search for lower electronic states (159 atoms): 23 s on one H200.", "rev-vdW-DF2 single points on 7 structures in our DFT code, with a search for lower electronic states (164 atoms): 311 s on 16 vCPUs (AMD EPYC).", "RPBE single points on 7 structures in our DFT code, with a search for lower electronic states (164 atoms): 215 s on 16 vCPUs (AMD EPYC).", "HSE06-D3(BJ) single points on 7 structures in our DFT code, with a search for lower electronic states (164 atoms): 88 s on one H200.", "ωB97M-V single points on 7 structures in our DFT code, with a search for lower electronic states (164 atoms): 157 s on one H200.", "r²SCAN+rVV10 force constants by finite differences in our DFT code, 8 runs (159 to 164 atoms): 378 to 757 s each on 16 vCPUs (AMD EPYC).", "r²SCAN+rVV10 force constants by finite differences in our DFT code, 2 runs (2 to 5 atoms): 33 to 112 s each on 8 vCPUs (AMD EPYC).", "single points of a molecule or a capped cluster in HSE06-D3(BJ), ωB97M-V, r²SCAN+rVV10, in a triple-zeta basis, in our DFT code, 10 runs (2 to 22 atoms): 3 to 24 s each on 8 vCPUs (AMD EPYC).", "CCSD(T) of a molecule or a capped cluster in a triple-zeta basis, with MP2 in a quadruple-zeta one, in our DFT code, 8 runs (17 to 22 atoms): 73 to 208 s each on 16 vCPUs (AMD EPYC, Intel Xeon).", "CCSD(T) of a molecule or a capped cluster in a triple-zeta basis, with MP2 in a quadruple-zeta one, in our DFT code, 2 runs (2 to 5 atoms): 3 to 8 s each on 8 vCPUs (AMD EPYC)."]}